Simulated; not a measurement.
{"molecule": "W(O)Et4", "what": "The cross section and rate for the ionisation of tetraethyloxotungsten by electrons, with its polarisability, in the gas", "formula": "C8H20OW", "ligands": {"Et": "ethyl"}, "about": "Each species is calculated as one molecule in vacuum, in its lowest form found. Molecules are chosen to fill series, and some have never been made.", "series": ["The ions of W(O)X4, in the gas"], "method": {"structure": "The lowest form found of the neutral, a singlet, from starts that the learned potential OrbMol-v2 proposed. It was relaxed in ωB97X-D3(BJ), in PySCF.", "cross_section": "The binary-encounter-Bethe (BEB) model of Kim and Rudd (Phys. Rev. A 50, 3954), a formula with no fitted constant, on the binding and kinetic energies of Hartree–Fock orbitals from PySCF 2.15.1. Those are in def2-TZVP. The level with the largest share (99%) of the orbital that ωB97X-D3(BJ)'s ion lacks is moved to ωB97M-V's vertical ionisation energy, as is any that lies above that, and the others keep Hartree–Fock's energies, which are often too deep. The rates depend strongly on those levels, so they're rougher than the peak. It's the total over all the ions that a collision gives, but leaves out excitation followed by autoionisation. Orbitals of like energies are listed together. Atoms beyond Ne have that basis uncontracted, and SBKJC core potentials, after Huo and Kim (Chem. Phys. Lett. 319, 576). Ionisation from those cores is left out.", "on_G₀W₀'s_levels": "The same sum, on ωB97X-D3(BJ)'s orbitals in that basis, with their binding energies from PySCF's G₀W₀ (density-fitted, by analytic continuation), and with no level moved. Each estimates a band of the photoelectron spectrum, without spin–orbit coupling, though beyond about 20 eV a real band often breaks up into satellites. Levels that DFT puts deeper than 40 eV only keep DFT's energies, and are marked so. A level's make-up is Löwdin's, in the free atoms' orbitals.", "dipole_and_polarisability": "ωB97M-V without its VV10 term, in PySCF, with all electrons in x2c-TZVPPall and diffuse functions. The polarisability is the electronic part alone, from the dipole in small static fields."}, "checks_against_measurements": ["On 1 measured peak cross section of a transition metal's compound, BEB on Hartree–Fock's levels is off by 0.30 Å² (2.0%), but that is too few to judge. BEB on G₀W₀'s levels is off by 9.7%.", "The rates, and the cross sections away from the peak, aren't checked.", "On 23 measured first photoelectron bands of transition metals' compounds (mostly closed shells), G₀W₀ is off by a mean of 0.25 eV (2.6%) and at most 0.7 eV, which passes the limit of 5% that was set beforehand. Their deeper levels aren't checked.", "On 16 measured polarisabilities (of hydrides, halides, three metallocenes and OsO4), ωB97M-V is off by a mean of 0.31 Å³ (3.6%), which passes the limit of 6% that was set beforehand, as do its trends. It had no case like this one, so this counts as unchecked."], "vertical_ionisation_energy_eV": {"ωB97M-V": 8.58, "PBE0-D3(BJ)": 8.27, "r²SCAN-D4": 8.07, "B2GP-PLYP-D3(BJ)": 8.38}, "Hartree–Fock_orbitals_[binding_eV,kinetic_eV,electrons]": [[9.7, 39.8, 2, "moved to the ionisation energy"], [10.0, 35.8, 2], [11.6, 37.1, 2], [11.8, 30.8, 2], [12.9, 33.7, 2], [12.9, 43.2, 2], [13.3, 31.5, 4], [13.5, 35.1, 2], [13.7, 30.8, 2], [14.0, 39.1, 4], [14.3, 28.6, 2], [14.6, 48.4, 2], [14.8, 41.7, 2], [15.5, 27.2, 2], [15.9, 26.8, 4], [16.2, 26.0, 4], [16.6, 24.8, 4], [17.2, 22.8, 2], [22.0, 35.0, 2], [22.7, 32.8, 4], [23.0, 33.5, 2], [27.5, 34.9, 6], [28.0, 33.5, 2], [33.1, 81.2, 2], [55.3, 49.8, 6], [95.6, 36.8, 2], [305.3, 435.9, 16], [559.2, 794.6, 2]], "BEB_cross_section_Å²": {"10 eV": 0.241, "12 eV": 0.881, "15 eV": 3.04, "20 eV": 9.14, "30 eV": 18.3, "50 eV": 26.1, "70 eV": 27.9, "100 eV": 27.3, "200 eV": 21.8, "500 eV": 12.9, "1000 eV": 7.81}, "its_peak": {"eV": 76, "Å²": 28.0}, "BEB_rate_coefficient_for_Maxwellian_electrons_m³_per_s": {"kT = 2 eV": {"value": 5.8e-16, "with_the_methods'_highest_and_lowest_ionisation_energies": [5.8e-16, 6.9e-16]}, "kT = 3 eV": {"value": 4.7e-15, "with_the_methods'_highest_and_lowest_ionisation_energies": [4.7e-15, 5.2e-15]}, "kT = 5 eV": {"value": 3.3e-14, "with_the_methods'_highest_and_lowest_ionisation_energies": [3.3e-14, 3.4e-14]}, "kT = 10 eV": {"value": 1.8e-13, "with_the_methods'_highest_and_lowest_ionisation_energies": [1.8e-13, 1.8e-13]}}, "on_G₀W₀'s_levels": {"G₀W₀_levels_[binding_eV,kinetic_eV,electrons,make-up]": [[8.7, 41.5, 2, "54% C 2p"], [9.0, 36.8, 2, "55% C 2p, 28% W 5d"], [10.3, 38.5, 2, "53% C 2p, 27% W 5d"], [10.7, 31.3, 2, "61% C 2p, 20% H 1s"], [11.7, 45.1, 2, "41% O 2p, 28% C 2p"], [11.8, 32.1, 2, "52% C 2p, 43% H 1s"], [12.2, 40.3, 2, "58% C 2p"], [12.3, 32.7, 4, "46% C 2p, 40% H 1s"], [12.4, 45.1, 2, "38% O 2p, 33% C 2p"], [12.6, 45.3, 2, "36% C 2p, 33% O 2p"], [12.7, 33.2, 2, "45% C 2p, 35% H 1s"], [13.0, 38.8, 2, "58% C 2p"], [13.2, 29.3, 2, "63% C 2p, 32% H 1s"], [13.3, 37.5, 2, "55% C 2p"], [14.4, 27.5, 4, "64% C 2p, 26% H 1s"], [14.8, 26.5, 6, "63% C 2p, 27% H 1s"], [15.3, 25.2, 4, "63% C 2p, 28% H 1s"], [15.8, 23.1, 2, "60% C 2p, 28% H 1s"], [19.4, 36.0, 2, "39% C 2s, 36% H 1s"], [20.1, 33.7, 6, "38% C 2s, 36% H 1s"], [23.7, 35.7, 6, "60% C 2s, 29% H 1s"], [24.1, 34.3, 2, "59% C 2s, 29% H 1s"], [27.3, 82.5, 2, "80% O 2s"], [49.5, 49.8, 6, "96% W 5p", "DFT's"], [85.2, 37.2, 2, "94% W 5s", "DFT's"], [279.3, 435.5, 16, "99% C 1s", "DFT's"], [522.9, 793.8, 2, "100% O 1s", "DFT's"]], "BEB_cross_section_Å²": {"10 eV": 0.353, "12 eV": 1.37, "15 eV": 4.9, "20 eV": 12.4, "30 eV": 22.9, "50 eV": 31.0, "70 eV": 32.6, "100 eV": 31.5, "200 eV": 24.8, "500 eV": 14.5, "1000 eV": 8.74}, "its_peak": {"eV": 72, "Å²": 32.6}, "BEB_rate_coefficient_for_Maxwellian_electrons_m³_per_s": {"kT = 2 eV": 8.8e-16, "kT = 3 eV": 6.9e-15, "kT = 5 eV": 4.5e-14, "kT = 10 eV": 2.3e-13}, "agreement": "Its first level, at 8.70 eV, is 1% above ωB97M-V's vertical ionisation energy without its spin–orbit shift. Its peak is 16% above that on Hartree–Fock's levels, and its rate at kT = 3 eV is 46% above theirs."}, "in_ωB97M-V": {"dipole_moment_D": 2.5, "mean_polarisability_Å³": 22.6}, "atoms_in_ωB97X-D3(BJ)_Å": "W 0.000 0.000 0.000; O 0.097 1.507 -0.759; C 2.381 1.171 1.247; C 1.008 0.710 1.748; H 2.303 2.109 0.677; H 3.077 1.335 2.087; H 2.865 0.429 0.587; H 1.105 -0.109 2.480; H 0.467 1.528 2.244; C -0.935 -1.990 1.881; C -1.329 -0.518 1.674; H -1.124 -2.608 0.985; H 0.132 -2.110 2.139; H -1.505 -2.456 2.702; H -1.155 0.039 2.606; H -2.405 -0.456 1.460; C 2.210 -1.183 -1.902; C 1.277 -1.525 -0.736; H 2.826 -2.046 -2.204; H 1.643 -0.854 -2.786; H 2.895 -0.362 -1.639; H 0.606 -2.369 -0.995; H 1.849 -1.880 0.144; C -1.615 -0.411 -2.414; C -1.888 -0.438 -0.906; H -0.720 -0.993 -2.696; H -2.456 -0.849 -2.978; H -1.460 0.617 -2.772; H -2.235 -1.432 -0.581; H -2.666 0.286 -0.627", "run_times": ["ωB97X-D3(BJ) relaxations of a neutral species, with its vibrations, and its single points in four functionals and with spin–orbit coupling, and its ions at that structure, its Hartree–Fock orbitals and its dipole in small fields, in PySCF (30 atoms): 4,032 s on 16 vCPUs (AMD EPYC).", "ωB97X-D3(BJ) single points of a neutral and its cation, with the neutral's Hartree–Fock orbitals and G0W0 levels, in PySCF (30 atoms): 204 s on 16 vCPUs (Intel Xeon)."]}